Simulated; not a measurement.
{"formula": "C12H18N4O6U", "space_group": "P-1", "property": "effective masses", "method": {"name": "r²SCAN+rVV10 without spin–orbit coupling or phonons, as the bare bands' conductivity masses, averaged over each edge's carriers at 300 K", "program": "The DFT code and BoltzTraP2 26.3.1"}, "notes": ["A carrier's mass is the harmonic mean over directions.", "The distance to the next band is the least at one k-point, among the states within 0.1 eV of the edge.", "A density-of-states mass gives the effective density of states at 300 K, and can lie under the conductivity mass where a band isn't parabolic.", "Values are capped at 50 mₑ. A heavier mass is only rough, and the interpolation's noise can make it far too light.", "In reality an actinide's 5f bands are much changed by spin–orbit coupling and by correlation, which are left out, so the figures for any edge that is made of them are only a rough guide.", "Coordinates of k are in the reciprocal axes of the conventional cell.", "The remaining notes are on the crystal's structure and ground state.", "In a crystal of molecules, the gap in r²SCAN+rVV10 was typically 35 to 45% narrower than by G₀W₀ in our tests.", "With spin–orbit coupling a gap in r²SCAN+rVV10 is usually too narrow, so it needn't be nearer the real one than the gap without."], "values": {"electron_mass_mₑ": "over 50", "electron_masses_by_direction_mₑ": {"at 9° from b": "over 50", "at 24° from [101]": "over 50", "at 7° from [10−1]": "over 50"}, "electron_density_of_states_mass_mₑ": 34, "effective_density_of_conduction_states_at_300_K_per_cm3": 4.9e+21, "conduction_bottom_at": "zone-boundary point k = (0.5, −0.5, 0.5)", "distance_to_the_next_conduction_band_eV": 0.04, "hole_mass_mₑ": 14, "hole_masses_by_direction_mₑ": {"along a": 6.0, "at 13° from [01−1]": 24, "at 22° from [011]": "over 50"}, "hole_density_of_states_mass_mₑ": 12, "effective_density_of_valence_states_at_300_K_per_cm3": 1e+21, "valence_top_at": "zone-boundary point k = (0.5, −0.5, 0)", "distance_to_the_next_valence_band_eV": 0.06}, "structure": {"cell": {"a": 7.297, "b": 7.767, "c": 7.859, "alpha": 106.14, "beta": 92.77, "gamma": 113.14}, "sites": [["N", "2i", 0.2493, 0.1181, 0.2874], ["N", "2i", 0.4605, 0.7733, 0.5329], ["H", "2i", 0.0837, 0.1866, 0.4957], ["H", "2i", 0.1711, 0.5623, 0.4013], ["H", "2i", 0.198, 0.5976, 0.8318], ["H", "2i", 0.1837, 0.7596, 0.5929], ["H", "2i", 0.2316, 0.801, 0.385], ["H", "2i", 0.2844, 0.7046, 0.069], ["H", "2i", 0.4331, 0.6172, 0.9289], ["H", "2i", 0.4524, 0.3291, 0.7178], ["H", "2i", 0.5101, 0.0978, 0.184], ["U", "1a", 0, 0, 0], ["C", "2i", 0.1759, 0.39, 0.9688], ["C", "2i", 0.2261, 0.1908, 0.4614], ["C", "2i", 0.2482, 0.7205, 0.474], ["C", "2i", 0.2776, 0.5898, 0.9481], ["C", "2i", 0.4059, 0.2592, 0.5745], ["C", "2i", 0.4396, 0.1409, 0.2957], ["O", "2i", 0.0484, 0.2457, 0.8406], ["O", "2i", 0.1921, 0.9514, 0.8906], ["O", "2i", 0.2201, 0.3621, 0.114]], "relaxed_in": "r²SCAN+rVV10", "starting_structure": "a measured one from the Crystallography Open Database"}, "ground_state": {"method": "r²SCAN+rVV10", "program": "dft", "energy_above_hull_meV_per_atom": 161, "magnetic_order": "none"}, "notes_on_the_results": {"notes": ["The conduction band comes within 0.02 eV of its bottom at the zone-boundary point k = (0.5, −0.5, 0) too.", "Electrons, whose edge lies at the zone-boundary point k = (0.5, −0.5, 0.5): 910 mₑ at 9° from b, 3800 at 24° from [101] and 10000 at 7° from [10−1], with a harmonic mean of 2100. Their band comes within 0.02 eV of that edge at the zone-boundary point k = (0.5, −0.5, 0), where the gap counts as direct. Their density-of-states mass, with all bands and valleys, is 33.6 mₑ. At the edge's own wavevector, the next band lies 0.06 eV higher. Among the states within 0.1 eV of the edge, that vertical distance falls to about 0.04 eV.", "Holes, whose edge lies at the zone-boundary point k = (0.5, −0.5, 0): 5.97 mₑ along a, 23.8 at 13° from [01−1] and 280 at 22° from [011], with a harmonic mean of 14.1. Their density-of-states mass, with all bands and valleys, is 11.7 mₑ. At the edge's own wavevector, the next band lies 0.27 eV lower. Among the states within 0.1 eV of the edge, that vertical distance falls to about 0.06 eV."], "on_the_method": {"known_error": "We have no test on crystals of molecules or on bands as narrow as its electrons' and holes', whose masses depend strongly on the functional, and whose real carriers often hop as small polarons."}}, "run_times": {"this_property": ["r²SCAN+rVV10 single point with band energies, 5 runs (41 atoms, 36 k-points): from 6 s (bands at 7 k-points) to 22 s (bands at 320 k-points) on 16 vCPUs, summing to 87 s.", "BoltzTraP2, band interpolation and Boltzmann transport (41 atoms, 5 bands, 328 irreducible k-points): 5 s on 4 vCPUs (Intel Xeon).", "Together these used 24 vCPU-minutes."]}}